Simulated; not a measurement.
{"formula": "LaNi6Ge4", "space_group": "P-6m2", "property": "electric field gradients and quadrupole couplings", "method": {"name": "r²SCAN", "program": "our DFT code", "known_error": "In our tests on 74 crystals, 83 quadrupole couplings of various elements lay typically 10% from the measured ones, and within 25% four times in five, though small ones can be far off."}, "notes": ["The gradients are for atoms at rest. Vzz is the tensor's principal value of largest size. A coupling is the size of eQVzz/h, for the isotope's tabulated quadrupole moment Q (Stone, IAEA, INDC(NDS)-0833, 2021). A site's number counts its element's sites in the structure's order."], "caution": "Some of these results are doubtful; see the notes after them.", "structure": {"cell": {"a": 6.785, "c": 3.859}, "sites": [["La", "1a", 0, 0, 0], ["Ni", "3j", 0.5377, 0.4623, 0], ["Ni", "3k", 0.2081, 0.7919, 0.5], ["Ge", "1c", "1/3", "2/3", 0], ["Ge", "3k", 0.8031, 0.1969, 0.5]], "relaxed_in": "r²SCAN", "starting_structure": "a calculated one from the Alexandria database"}, "values": {"sites": {"La": {"Vzz_1e21_V_per_m2": -3.67, "asymmetry": 0.0, "Vzz_axis": "along c", "isotope": "139La", "quadrupole_coupling_size_MHz": 18.3, "highest_NQR_line_MHz": 3.91}, "Ni1": {"Vzz_1e21_V_per_m2": -1.26, "asymmetry": 0.75, "isotope": "61Ni", "quadrupole_coupling_size_MHz": 4.93, "highest_NQR_line_MHz": 2.69}, "Ni2": {"Vzz_1e21_V_per_m2": -2.25, "asymmetry": 0.03, "isotope": "61Ni", "quadrupole_coupling_size_MHz": 8.82, "highest_NQR_line_MHz": 4.41}, "Ge1": {"Vzz_1e21_V_per_m2": -3.9, "asymmetry": 0.0, "isotope": "73Ge", "quadrupole_coupling_size_MHz": 18.5, "highest_NQR_line_MHz": 3.08}, "Ge2": {"Vzz_1e21_V_per_m2": 7.39, "asymmetry": 0.1, "isotope": "73Ge", "quadrupole_coupling_size_MHz": 35.0, "highest_NQR_line_MHz": 5.84}}}, "ground_state": {"method": "r²SCAN", "program": "our DFT code", "energy_above_hull_meV_per_atom": 42, "magnetic_order": "none"}, "notes_on_the_results": {"notes": ["The gradient at Ni1 and Ni2 is less sure than the known error says. In our repeats of gradients over 0.3 × 10²¹ V/m² that passed our other checks, our DFT code's and VASP's sizes differed by over a quarter at 17 of 48 sites of Ni and 12 of 44 of Ir, against 4% of all others.", "At Ni1, Ni2, Ge1 and Ge2, a coarser mesh of k-points may change the gradient by up to a quarter, or by 0.04 × 10²¹ V/m² where it is small."]}, "run_times": {"this_property": ["Our DFT code, r²SCAN single point with electric field gradients (11 atoms, 1,700 k-points): 21 s on 16 vCPUs (AMD EPYC).", "Our DFT code, r²SCAN single point with electric field gradients (11 atoms, 832 k-points): 39 s on 4 vCPUs (AMD EPYC).", "Together these used 8.2 vCPU-minutes."]}}